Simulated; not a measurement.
{"formula": "Sr2Ca6PtAg", "space_group": "Fm-3m", "property": "magnetic ground state among collinear orders", "method": {"name": "r²SCAN", "program": "dft", "known_error": "On metals with no moment on V to Ni or in an f shell in our tests, it told rightly whether a magnet has a net moment or is an antiferromagnet in 4 of 7, gave moments to 7 of 18 that have no magnetic order, and made weak magnets' moments several times too large. Its competing phases and elements may have used any of our builds. Put on one zero, their energies agreed within 0.13 meV per atom in nine of ten, but about one magnetic run in fifty ended in another state."}, "notes": ["The moments are spins alone, and a site's is that within a sphere whose radius is about 0.4 of its atom's shortest bond.", "The values with spin–orbit coupling rest on a further run, with no atom moved and the spins started along c. All the others leave it out.", "r²SCAN can give a metal moments that are too large, or that the real one lacks, and can choose the wrong order."], "caution": "Some of these results are doubtful; see the notes after them.", "values": {"magnetic_order": "ferromagnetic", "kind_of_order_is_decided_in_this_method": true, "net_moment_μB_per_formula_unit": 0.43, "magnetisation_T": 0.013, "site_moments_μB": {"Sr": 0.09, "Pt": 0.07}, "spin_polarisation_at_fermi_level_percent": -29, "with_spin_orbit": {"net_spin_moment_μB_per_formula_unit": 0.48}, "without_it_on_the_same_k_points": {"net_spin_moment_μB_per_formula_unit": 0.49}, "list_of_orders": [{"order": "parallel spins", "energy_meV_per_magnetic_atom": 0}, {"order": "no moments", "energy_meV_per_magnetic_atom": 65}]}, "structure": {"cell": {"a": 11.66}, "sites": [["Sr", "8c", 0.25, 0.25, 0.25], ["Ca", "24e", 0.2422, 0, 0], ["Pt", "4a", 0, 0, 0], ["Ag", "4b", 0.5, 0.5, 0.5]], "relaxed_in": "r²SCAN", "starting_structure": "a calculated one from the Alexandria database"}, "ground_state": {"method": "r²SCAN", "program": "dft", "energy_above_hull_meV_per_atom": 37}, "notes_on_the_results": {"notes": ["By their coarse meshes of k-points, the list's energies can be several meV off.", "The polarisation is averaged over about 0.1 eV, and is negative since it favours the minority spin.", "This is the lowest state found from four collinear starts. The list's distances and energies, per Pt, are from rougher runs with fewer k-points, on the structure relaxed from parallel spins. With the two compared states relaxed and with the full k-points, the best other state lies 53 meV per Pt higher. Most of the moment lies outside the spheres of the atoms that count as magnetic, so these energies aren't couplings between those atoms' spins."]}}